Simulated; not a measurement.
{"formula": "Sr8PdIn2", "space_group": "C2/m", "property": "electric field gradients and quadrupole couplings", "method": {"name": "r²SCAN", "program": "our DFT code", "known_error": "These runs use our DFT code's usual PAW data, as the ground state did."}, "notes": ["The gradients are for atoms at rest. Vzz is the tensor's principal value of largest size. A coupling is the size of eQVzz/h, for the isotope's tabulated quadrupole moment Q (Stone, IAEA, INDC(NDS)-0833, 2021). A site's number counts its element's sites in the structure's order.", "Spin–orbit coupling is left out, which can move the gradients at and beside In. In our tests it moved some heavy elements' by next to nothing, and Bi's in Bi₂Se₃ by over half.", "The gradients are those of the magnetic state, whose order, uneven filling of the orbitals or slight distortion can give a site a gradient or an asymmetry that the structure's symmetry forbids. Where it makes a site's atoms differ, the largest is given. An NQR line leaves out the hyperfine field of that order, which would split it."], "caution": "Some of these results are doubtful; see the notes after them.", "structure": {"cell": {"a": 20.175, "b": 5.793, "c": 7.793, "beta": 108.74}, "sites": [["Sr", "4i", 0.0944, 0, 0.4195], ["Sr", "4i", 0.1548, 0, 0.9539], ["Sr", "4i", 0.2909, 0, 0.7014], ["Sr", "4i", 0.4746, 0, 0.205], ["Pd", "2a", 0, 0, 0], ["In", "4i", 0.3199, 0, 0.2948]], "relaxed_in": "r²SCAN", "starting_structure": "a calculated one from the Alexandria database"}, "values": {"sites": {"Sr1": {"Vzz_1e21_V_per_m2": 4.57, "asymmetry": 0.84, "isotope": "87Sr", "quadrupole_coupling_size_MHz": 33.7, "highest_NQR_line_MHz": 5.28}, "Sr2": {"Vzz_1e21_V_per_m2": -2.11, "asymmetry": 0.44, "isotope": "87Sr", "quadrupole_coupling_size_MHz": 15.5, "highest_NQR_line_MHz": 2.55}, "Sr3": {"Vzz_1e21_V_per_m2": 1.43, "asymmetry": 0.73, "isotope": "87Sr", "quadrupole_coupling_size_MHz": 10.6, "highest_NQR_line_MHz": 1.69}, "Sr4": {"Vzz_1e21_V_per_m2": -3.44, "asymmetry": 0.55, "isotope": "87Sr", "quadrupole_coupling_size_MHz": 25.3, "highest_NQR_line_MHz": 4.12}, "Pd": {"Vzz_1e21_V_per_m2": 3.42, "asymmetry": 0.58, "isotope": "105Pd", "quadrupole_coupling_size_MHz": 54.6, "highest_NQR_line_MHz": 15.5}, "In": {"Vzz_1e21_V_per_m2": -7.7, "asymmetry": 0.7, "Vzz_axis": "along b", "isotope": "115In", "quadrupole_coupling_size_MHz": 144, "highest_NQR_line_MHz": 23.0}}}, "ground_state": {"method": "r²SCAN", "program": "our DFT code", "energy_above_hull_meV_per_atom": 57, "magnetic_order": "ferromagnetic", "kind_of_order_is_decided_in_this_method": false}, "notes_on_the_results": {"notes": ["By Löwdin's projections in our DFT code, In's p orbital along the axis of Vzz holds 0.95 electrons, and the two across it 0.87 each on average. These counts move charge from anions to cations, so they compare only between sites with like neighbours, and to about 0.03 electron. In our tests an imbalance of under 0.2 electron followed the gradient poorly.", "The gradient at Pd is what is left of large parts that cancel. In our repeats of gradients over 0.3 × 10²¹ V/m² that passed our other checks, our DFT code's and VASP's sizes differed by over a quarter at 3 of 36 sites of Pd.", "At Sr1, Sr2, Sr3, Sr4 and Pd, a coarser mesh of k-points may change the gradient by up to a quarter, or by 0.04 × 10²¹ V/m² where it is small.", "Where the asymmetry is near 1, Vzz's sign and axis say little.", "The remaining notes are on the crystal's structure and ground state.", "The magnetic order is undecided, since a rougher run with opposed spins, which are slight within the atomic spheres, ended near or below parallel spins and wasn't followed up. DFT often gives a metal weak moments that the real one lacks, so this one's may not be real."]}, "run_times": {"this_property": ["Our DFT code, r²SCAN single point with electric field gradients (11 atoms, 450 k-points, spin-polarised): 3.1 min on 16 vCPUs (Intel Xeon).", "Our DFT code, r²SCAN single point with electric field gradients on a coarser k-mesh as a check (11 atoms, 200 k-points, spin-polarised): 2.2 min on 16 vCPUs (Intel Xeon).", "Our DFT code, r²SCAN single point, 2 runs (11 atoms, 200 k-points, spin-polarised): 1.8 to 4.2 min each on 16 vCPUs (AMD EPYC).", "Together these used 3.0 vCPU-hours."]}}